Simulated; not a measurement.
{"formula": "CuFe2H2As2O10", "space_group": "P-1", "property": "orbital make-up of the electronic states", "method": {"name": "r²SCAN+U (U = 3 eV on Cu and 2.5 eV on Fe), with Löwdin's projections of the states", "program": "our DFT code", "known_error": "In our tests on eleven compounds of Cr to Ni, VASP's U, which acts on other orbitals than our DFT code's, gave the d states 1 to 9 points more of the valence edge, in one made the lowest empty state another band's, and moved the d states' centre up by up to 0.4 eV and the anion's p down by up to 0.6 in the five where those were compared, while another choice of orbitals often changes a share by 10 to 60% of itself."}, "notes": ["Our DFT code projects the states on free atoms' orbitals, made orthogonal by Löwdin's method, and our own script averages over energy, so counts and shares are approximate.", "A shell's centre is the mean energy of the middle 80% of its filled states, over all its element's atoms, and its marks are the means around their 10% and 90% points. Its count includes its share of the bonds, so a formally empty shell has one too.", "Energies are from the valence-band top, and states are counted down to −12 eV, or −17 for As 4s. A shell may have gaps between its marks, so its centre is a mean and needn't be a level. Weight in a distant band can pull a mark far out, and the centre too.", "The U lowers the filled states of the shell that it acts on and raises the empty ones, so these figures depend on its size.", "The shares of the highest filled and the lowest empty state are means over any states that are degenerate with them. Those within 0.3 eV can differ, since a flatter band nearby can outweigh that state.", "The rest of the states lies in shells that aren't named, such as most elements' outer s, or in no orbital, as between the atoms. Most metals' empty p shells aren't projected on, so their neighbours' counts and shares take in part of that weight.", "The remaining notes are on the crystal's structure and ground state.", "A crystal with this formula and space group has been made, but this one began from another, predicted structure, and needn't have the same arrangement of atoms.", "In our tests on ten oxides and oxychlorides of divalent Cu, the gap in r²SCAN with a U missed measured ones by 0.4 eV on average, and was from 1.0 too narrow to 0.4 too wide.", "r²SCAN+U can choose the wrong magnetic order, or give one to a crystal that really has none.", "Where Cu is beyond divalent, the gap and the moments can be false: r²SCAN with a U gave both to LaCuO₃, whose films are paramagnetic metals (Wang et al., arXiv:2504.07369, 2025)."], "caution": "Some of these results are doubtful; see the notes after them.", "structure": {"cell": {"a": 5.1, "b": 5.318, "c": 7.73, "alpha": 104.01, "beta": 105.86, "gamma": 101.38}, "sites": [["Cu", "1a", 0, 0, 0], ["Fe", "2i", 0.1845, 0.5988, 0.1932], ["H", "2i", 0.2392, 0.3494, 0.6295], ["As", "2i", 0.2927, 0.7916, 0.6741], ["O", "2i", 0.0287, 0.7534, 0.7661], ["O", "2i", 0.14, 0.3303, 0.9583], ["O", "2i", 0.1572, 0.7855, 0.4493], ["O", "2i", 0.4132, 0.5001, 0.6709], ["O", "2i", 0.4312, 0.9447, 0.1919]], "relaxed_in": "r²SCAN+U (U = 3 eV on Cu and 2.5 eV on Fe)", "starting_structure": "a calculated one from the Alexandria database"}, "values": {"filled_shells": {"Cu 3d": {"electrons_per_atom": 9.2, "centre_eV": -3.17, "lower_mark_eV": -5.3, "upper_mark_eV": -1.1}, "Fe 3d": {"electrons_per_atom": 5.7, "centre_eV": -5.81, "lower_mark_eV": -7.4, "upper_mark_eV": -1.9}, "H 1s": {"electrons_per_atom": 0.3, "centre_eV": -7.85, "lower_mark_eV": -10.2, "upper_mark_eV": -4.9}, "As 4s": {"electrons_per_atom": 0.5, "centre_eV": -10.09, "lower_mark_eV": -10.4, "upper_mark_eV": -7.2}, "As 4p": {"electrons_per_atom": 1.2, "centre_eV": -6.01, "lower_mark_eV": -7.9, "upper_mark_eV": -3.0}, "O 2p": {"electrons_per_atom": 5.0, "centre_eV": -3.58, "lower_mark_eV": -7.5, "upper_mark_eV": -1.2}}, "shares_within_0.3_eV_of_the_valence_band_top_percent": {"O 2p": 75, "Cu 3d": 11, "Fe 3d": 10, "the rest": 3}, "shares_within_0.3_eV_of_the_conduction_band_bottom_percent": {"Fe 3d": 70, "Cu 3d": 15, "O 2p": 10, "As 4s": 1, "As 4p": 1, "the rest": 3}, "shares_of_the_highest_filled_state_percent": {"O 2p": 79, "Fe 3d": 10, "Cu 3d": 9, "the rest": 2}, "shares_of_the_lowest_empty_state_percent": {"Fe 3d": 94, "O 2p": 3, "As 4p": 1, "As 4s": 1, "the rest": 1}}, "ground_state": {"method": "r²SCAN+U", "program": "our DFT code", "energy_above_hull_meV_per_atom": 86, "magnetic_order": "antiferromagnetic"}, "notes_on_the_results": {"notes": ["What a shell has below the lowest energy that is counted, as in the 2s bands of N, O and F, is left out, so its count can be short. That limit may run through a band here, so the marks and centres of H 1s may depend on it.", "The remaining notes are on the crystal's structure and ground state.", "The crystal lies 86 meV per atom above another structure of this formula, one from our own calculations in space group P-1 too but with its atoms arranged differently.", "The electrons with a U may settle in several states, and this is the lowest that a search found in this cell."]}, "run_times": {"this_property": ["Our DFT code, r²SCAN+U single point with density of states (34 atoms, 60 k-points, 576-point k-mesh for the density of states, spin-polarised): 10 min on 16 vCPUs (Intel Xeon)."]}}